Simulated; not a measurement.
{"formula": "Ca3In2Sn4", "space_group": "C2/m", "property": "electric field gradients and quadrupole couplings", "method": {"name": "r²SCAN", "program": "dft", "known_error": "In our tests on 74 crystals, 83 quadrupole couplings of various elements lay typically 10% from the measured ones, and within 25% four times in five, though small ones can be far off."}, "notes": ["The gradients are for atoms at rest. Vzz is the tensor's principal value of largest size. A coupling is the size of eQVzz/h, for the isotope's tabulated quadrupole moment Q (Stone, IAEA, INDC(NDS)-0833, 2021). A site's number counts its element's sites in the structure's order.", "Spin–orbit coupling is left out, which can move the gradients at and beside In and Sn. In our tests it moved some heavy elements' by next to nothing, and Bi's in Bi₂Se₃ by over half."], "caution": "Some of these results are doubtful; see the notes after them.", "structure": {"cell": {"a": 13.016, "b": 4.501, "c": 9.708, "beta": 112.66}, "sites": [["Ca", "2a", 0, 0, 0], ["Ca", "4i", 0.3807, 0, 0.3125], ["In", "4i", 0.2987, 0, 0.6555], ["Sn", "4i", 0.0776, 0, 0.3859], ["Sn", "4i", 0.3046, 0, 0.9602]], "relaxed_in": "r²SCAN", "starting_structure": "a guess, made by putting other elements into a structure that a learned potential had relaxed, and scaling its cell"}, "values": {"sites": {"Ca1": {"Vzz_1e21_V_per_m2": -0.91, "asymmetry": 0.89, "isotope": "43Ca", "quadrupole_coupling_size_MHz": 0.897, "highest_NQR_line_MHz": 0.176}, "Ca2": {"Vzz_1e21_V_per_m2": 0.59, "asymmetry": 0.4, "isotope": "43Ca", "quadrupole_coupling_size_MHz": 0.58, "highest_NQR_line_MHz": 0.122}, "In": {"Vzz_1e21_V_per_m2": 7.34, "asymmetry": 0.56, "Vzz_axis": "at 87° to its shortest bond (to Sn)", "isotope": "115In", "quadrupole_coupling_size_MHz": 137, "highest_NQR_line_MHz": 22.2}, "Sn1": {"Vzz_1e21_V_per_m2": 8.08, "asymmetry": 0.26}, "Sn2": {"Vzz_1e21_V_per_m2": -12.6, "asymmetry": 0.14}}}, "ground_state": {"method": "r²SCAN", "program": "dft", "energy_above_hull_meV_per_atom": 70, "magnetic_order": "none"}, "notes_on_the_results": {"notes": ["By Löwdin's projections, In's p orbital along the axis of Vzz holds 0.62 electrons, and the two across it 0.73 each on average. These counts move charge from anions to cations, so they compare only between sites with like neighbours, and to about 0.03 electron. In our tests an imbalance of under 0.2 electron followed the gradient poorly.", "At Ca1, Ca2, Sn1 and Sn2, a coarser mesh of k-points may change the gradient by up to a quarter, or by 0.04 × 10²¹ V/m² where it is small.", "Where the asymmetry is near 1, Vzz's sign and axis say little."]}, "run_times": {"this_property": ["r²SCAN single point with electric field gradients, 2 runs (9 atoms): 19 s (735 k-points) and 38 s (1,617 k-points) on 16 vCPUs (AMD EPYC).", "r²SCAN single point (9 atoms, 400 k-points): 15 s on 16 vCPUs (AMD EPYC).", "Together these used 19 vCPU-minutes."]}}